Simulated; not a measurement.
{"film": "amorphous In–Ga oxide (In:Ga = 1:1)", "defect": "one added H", "method": "Plane-wave PAW DFT in VASP 6.6.1, with the potentials In_d, Ga_d_GW, Zn, O and H, at 450 eV, in a periodic amorphous cell of about 72 metal atoms, made self-consistent at the one k-point (¼, ¼, ¼). Each run begins with a rough one in PBEsol, which in a charged cell gives a BRMIX warning, as it starts from neutral atoms. Every run is a single point at a structure that r²SCAN relaxed in our DFT code, in a cell that a learned potential had quenched. A defect's structure is a minimum from a search about one site. It needn't be the lowest there, nor its charge the stable one. The cell has one defect for about 100 O, and a uniform background cancels any charge. Its O are matched to the perfect film's by the least movement, which also names any vacant site, and a distance from the defect is from the nearest of that site and its H. r²SCAN and LAK are meta-GGAs, and HSE06 is a screened hybrid. A shift is a core electron's binding energy, as XPS sees it, less its element's mean in the perfect cell. An initial-state shift has no hole, and is that of the depth of r²SCAN's 1s level, for the metals too. A shift with the hole comes from the cost in total energy of taking an electron from one atom's O 1s, In 3d, Ga 2p or Zn 2p shell and out of the cell, while the valence electrons relax, without spin, and the atoms and the other core electrons are held. That cost less the 1s level's depth is set against its mean over eight O, or two atoms of that metal, drawn at random from the perfect cell, and the difference is added to the initial-state shift. A defect's cell is aligned with the perfect one on the levels of the half of the atoms that lie furthest from the defect. The atoms described are any hydroxyl's O, the nearest metal to any H on metal and, where electrons are trapped, the nearby metal or pair of metals whose spheres gain most s electrons in r²SCAN. Beside an H, those must also match the metals that hold the electrons in our DFT code. If that leaves no O or no metal, the most changed one is added, which is that within 4 Å whose 1s level the defect moves most, up or down. In, Ga and Zn count as bonded to O within 2.65, 2.35 and 2.5 Å, and to H within 2.45, 2.2 and 2.25, and H to O within 1.3. Sites with no such form, which can be most of them, give no value. Two sites that lead to one form count once, and a quantity is over those that have it in all its methods.", "film's_making": "The film is modelled by 8 cubic, periodic and stoichiometric cells of 180 atoms, with no surface and no hydrogen of their own. A learned potential cooled each from a melt, at 10 K/ps from 1,900 to 700 K, at no pressure. r²SCAN relaxed the cells to zero pressure, though a cube keeps a shear stress of about 1 GPa, and aged them: it put a vacancy (neutral, and +2) or a proton at each O, or a hydride beside each metal atom, relaxed, undid that and relaxed again, and kept any form that was over 0.04 eV lower with no O–O or metal–metal bond. A wider search can still find lower ones. A sputtered or ALD film isn't made so, and its structure may differ.", "known_errors": "An initial-state shift can have the wrong sign beside a defect: in our first 450 or so defects, r²SCAN's hole added 0.4 to 1.0 eV at a hydroxyl, and took 0.3 to 1.0 eV from a metal with trapped electrons, 0.2 ± 0.1 from a hydride's metal and 0.1 ± 0.2 from an O beside a vacancy. Beside a charged defect that was alone, with no free carriers, the shifts would be roughly 0.2 eV higher for each positive charge and lower for each negative one, which can be 100% of them, and that isn't added. The few drawn atoms leave the zero of the shifts with a hole unsure by about 0.04 eV, or 8% of a shift of 0.5 eV. In five defects' cells, a cutoff of 600 eV or four k-points moved r²SCAN's shifts by at most 0.01 eV, or 2% of their mean size. Between gases, such shifts were within about 5% of those of PySCF with all electrons, though each metal had only two or three gases. No larger cell was tried, and no second code has repeated a film.", "lab_check": "Against hydroxyls' measured O 1s shifts in eight crystalline hydroxides and oxyhydroxides, r²SCAN's were 14% (0.16 eV) off on average, mostly too small, which passes our bar of 25%. LAK's and HSE06's were 12% off. In amorphous InGaZnO₄, ZnGa₂O₄ and ZnAl₂O₄, seven separations of O 1s from a metal's line, less the same in that metal's own oxide, were 92% (0.23 eV) off in r²SCAN, which misses that bar, though the sources themselves scatter by 0.1 to 0.3 eV. The shifts of metal–metal bonds in GaSe and InSe had the right sign and were 33% too small, but are too few for a test. No shift at a vacancy or a hydride was checked.", "summary_of": "XPS shifts", "density_g/cm³": 6.02, "cells": 8, "the Ga 2p shift of a metal with a share of the trapped electrons at charge −1 (with two electrons trapped on metals), with the hole, in eV": {"values": 11, "how_many_of_those_are_of_a_form_that": {"leaves a lasting rearrangement of the film": 9, "is of a sort that in HSE06 is almost never as stable as charge +1, except in Ga-rich films with no In": 11, "is shallow in r²SCAN, and may ionise in a larger cell": 4, "lies over another that a wider search found at its site": 1}, "mean": {"r²SCAN": -0.6, "LAK": -0.65, "HSE06": -0.65}, "standard_deviation": {"r²SCAN": 0.32, "LAK": 0.34, "HSE06": 0.35}, "least": {"r²SCAN": -1.21, "LAK": -1.29, "HSE06": -1.32}, "most": {"r²SCAN": -0.18, "LAK": -0.23, "HSE06": -0.19}}, "the Ga 2p shift of the most changed metal within 4 Å at charge +1, with the hole, in eV": {"values": 13, "how_many_of_those_are_of_a_form_that": {"leaves a lasting rearrangement of the film": 2, "lies over another that a wider search found at its site": 1}, "mean": {"r²SCAN": 0.3, "LAK": 0.3, "HSE06": 0.32}, "standard_deviation": {"r²SCAN": 0.27, "LAK": 0.27, "HSE06": 0.28}, "least": {"r²SCAN": -0.19, "LAK": -0.19, "HSE06": -0.19}, "most": {"r²SCAN": 0.72, "LAK": 0.71, "HSE06": 0.76}, "mean_by_the_atom's_neighbours,_or_for_a_hydroxyl's_H_by_its_O's": {"4 O (8 values)": {"r²SCAN": 0.42, "LAK": 0.41, "HSE06": 0.44}, "5 O (5 values)": {"r²SCAN": 0.12, "LAK": 0.13, "HSE06": 0.12}}}, "the Ga 2p shift of the nearest metal to an H on metal at charge −1, with the hole, in eV": {"values": 20, "how_many_of_those_are_of_a_form_that": {"is of a sort that usually isn't the lowest at this charge": 20, "leaves a lasting rearrangement of the film": 6}, "mean": {"r²SCAN": -0.31, "LAK": -0.32, "HSE06": -0.32}, "standard_deviation": {"r²SCAN": 0.22, "LAK": 0.21, "HSE06": 0.23}, "least": {"r²SCAN": -0.65, "LAK": -0.66, "HSE06": -0.69}, "most": {"r²SCAN": 0.12, "LAK": 0.07, "HSE06": 0.16}, "mean_by_the_atom's_neighbours,_or_for_a_hydroxyl's_H_by_its_O's": {"3 O and 1 H (7 values)": {"r²SCAN": -0.19, "LAK": -0.21, "HSE06": -0.21}, "4 O and 1 H (12 values)": {"r²SCAN": -0.36, "LAK": -0.38, "HSE06": -0.38}}}, "the In 3d shift of a metal with a share of the trapped electrons at charge −1 (with two electrons trapped on metals), with the hole, in eV": {"values": 47, "how_many_of_those_are_of_a_form_that": {"leaves a lasting rearrangement of the film": 33, "is of a sort that in HSE06 is almost never as stable as charge +1, except in Ga-rich films with no In": 47, "is shallow in r²SCAN, and may ionise in a larger cell": 13, "relaxes to another structure in HSE06": 3, "lies over another that a wider search found at its site": 5}, "mean": {"r²SCAN": -0.44, "LAK": -0.45, "HSE06": -0.48}, "standard_deviation": {"r²SCAN": 0.26, "LAK": 0.26, "HSE06": 0.28}, "least": {"r²SCAN": -1.0, "LAK": -1.04, "HSE06": -1.12}, "most": {"r²SCAN": 0.08, "LAK": 0.03, "HSE06": 0.09}, "mean_by_the_atom's_neighbours,_or_for_a_hydroxyl's_H_by_its_O's": {"3 O (8 values)": {"r²SCAN": -0.59, "LAK": -0.62, "HSE06": -0.65}, "4 O (26 values)": {"r²SCAN": -0.37, "LAK": -0.39, "HSE06": -0.41}, "5 O (11 values)": {"r²SCAN": -0.43, "LAK": -0.44, "HSE06": -0.5}}}, "the In 3d shift of the most changed metal within 4 Å at charge +1, with the hole, in eV": {"values": 19, "how_many_of_those_are_of_a_form_that": {"lies over another that a wider search found at its site": 2, "leaves a lasting rearrangement of the film": 7}, "mean": {"r²SCAN": 0.3, "LAK": 0.31, "HSE06": 0.32}, "standard_deviation": {"r²SCAN": 0.25, "LAK": 0.26, "HSE06": 0.26}, "least": {"r²SCAN": -0.32, "LAK": -0.33, "HSE06": -0.31}, "most": {"r²SCAN": 0.73, "LAK": 0.77, "HSE06": 0.78}, "mean_by_the_atom's_neighbours,_or_for_a_hydroxyl's_H_by_its_O's": {"5 O (13 values)": {"r²SCAN": 0.37, "LAK": 0.38, "HSE06": 0.4}, "6 O (5 values)": {"r²SCAN": 0.13, "LAK": 0.14, "HSE06": 0.13}}}, "the In 3d shift of the nearest metal to an H on metal at charge −1, with the hole, in eV": {"values": 12, "how_many_of_those_are_of_a_form_that": {"is of a sort that usually isn't the lowest at this charge": 12, "leaves a lasting rearrangement of the film": 4}, "mean": {"r²SCAN": -0.24, "LAK": -0.25, "HSE06": -0.27}, "standard_deviation": {"r²SCAN": 0.34, "LAK": 0.34, "HSE06": 0.36}, "least": {"r²SCAN": -0.77, "LAK": -0.8, "HSE06": -0.84}, "most": {"r²SCAN": 0.34, "LAK": 0.34, "HSE06": 0.34}, "mean_by_the_atom's_neighbours,_or_for_a_hydroxyl's_H_by_its_O's": {"4 O and 1 H (4 values)": {"r²SCAN": -0.12, "LAK": -0.13, "HSE06": -0.12}, "5 O and 1 H (6 values)": {"r²SCAN": -0.46, "LAK": -0.45, "HSE06": -0.5}}}, "the O 1s shift of a hydroxyl's O at charge +1, with the hole, in eV": {"values": 32, "how_many_of_those_are_of_a_form_that": {"lies over another that a wider search found at its site": 3, "leaves a lasting rearrangement of the film": 9}, "mean": {"r²SCAN": 1.36, "LAK": 1.49, "HSE06": 1.37}, "standard_deviation": {"r²SCAN": 0.36, "LAK": 0.37, "HSE06": 0.37}, "least": {"r²SCAN": 0.53, "LAK": 0.66, "HSE06": 0.5}, "most": {"r²SCAN": 2.12, "LAK": 2.25, "HSE06": 2.13}, "mean_by_the_atom's_neighbours,_or_for_a_hydroxyl's_H_by_its_O's": {"In2 (5 values)": {"r²SCAN": 1.09, "LAK": 1.22, "HSE06": 1.1}, "In2Ga (9 values)": {"r²SCAN": 1.43, "LAK": 1.54, "HSE06": 1.43}, "In3 (5 values)": {"r²SCAN": 1.47, "LAK": 1.61, "HSE06": 1.48}, "InGa (9 values)": {"r²SCAN": 1.25, "LAK": 1.37, "HSE06": 1.25}}}, "the O 1s shift of a hydroxyl's O at charge −1 (with two electrons trapped on metals), with the hole, in eV": {"values": 32, "how_many_of_those_are_of_a_form_that": {"leaves a lasting rearrangement of the film": 23, "is of a sort that in HSE06 is almost never as stable as charge +1, except in Ga-rich films with no In": 32, "is shallow in r²SCAN, and may ionise in a larger cell": 10, "relaxes to another structure in HSE06": 2, "lies over another that a wider search found at its site": 4}, "mean": {"r²SCAN": 1.02, "LAK": 1.12, "HSE06": 1.0}, "standard_deviation": {"r²SCAN": 0.53, "LAK": 0.54, "HSE06": 0.54}, "least": {"r²SCAN": 0.13, "LAK": 0.25, "HSE06": 0.08}, "most": {"r²SCAN": 2.22, "LAK": 2.34, "HSE06": 2.24}, "mean_by_the_atom's_neighbours,_or_for_a_hydroxyl's_H_by_its_O's": {"Ga2 (3 values)": {"r²SCAN": 1.33, "LAK": 1.41, "HSE06": 1.31}, "In2Ga (9 values)": {"r²SCAN": 1.16, "LAK": 1.27, "HSE06": 1.14}, "In3 (7 values)": {"r²SCAN": 1.02, "LAK": 1.14, "HSE06": 1.01}, "InGa (7 values)": {"r²SCAN": 0.9, "LAK": 1.0, "HSE06": 0.88}, "InGa2 (3 values)": {"r²SCAN": 1.17, "LAK": 1.28, "HSE06": 1.13}}}, "the O 1s shift of the most changed O within 4 Å at charge −1, with the hole, in eV": {"values": 32, "how_many_of_those_are_of_a_form_that": {"is of a sort that usually isn't the lowest at this charge": 32, "leaves a lasting rearrangement of the film": 10}, "mean": {"r²SCAN": -0.18, "LAK": -0.19, "HSE06": -0.19}, "standard_deviation": {"r²SCAN": 0.38, "LAK": 0.39, "HSE06": 0.39}, "least": {"r²SCAN": -0.78, "LAK": -0.81, "HSE06": -0.8}, "most": {"r²SCAN": 0.58, "LAK": 0.59, "HSE06": 0.59}, "mean_by_the_atom's_neighbours,_or_for_a_hydroxyl's_H_by_its_O's": {"Ga3 (3 values)": {"r²SCAN": 0.23, "LAK": 0.23, "HSE06": 0.23}, "In2Ga (7 values)": {"r²SCAN": -0.37, "LAK": -0.39, "HSE06": -0.38}, "In2Ga2 (4 values)": {"r²SCAN": 0.08, "LAK": 0.09, "HSE06": 0.07}, "In3Ga (5 values)": {"r²SCAN": -0.38, "LAK": -0.4, "HSE06": -0.38}, "InGa2 (11 values)": {"r²SCAN": -0.21, "LAK": -0.22, "HSE06": -0.22}}}, "the change from the perfect film in the mean initial-state shift of the O other than a hydroxyl's within 4 Å of the defect at charge +1, in eV": {"values": 32, "how_many_of_those_are_of_a_form_that": {"lies over another that a wider search found at its site": 3, "leaves a lasting rearrangement of the film": 9}, "mean": {"r²SCAN": 0.12}, "standard_deviation": {"r²SCAN": 0.07}, "least": {"r²SCAN": -0.04}, "most": {"r²SCAN": 0.27}}, "the change from the perfect film in the mean initial-state shift of the O other than a hydroxyl's within 4 Å of the defect at charge −1 (with two electrons trapped on metals), in eV": {"values": 32, "how_many_of_those_are_of_a_form_that": {"leaves a lasting rearrangement of the film": 23, "is of a sort that in HSE06 is almost never as stable as charge +1, except in Ga-rich films with no In": 32, "is shallow in r²SCAN, and may ionise in a larger cell": 10, "relaxes to another structure in HSE06": 2, "lies over another that a wider search found at its site": 4}, "mean": {"r²SCAN": -0.06}, "standard_deviation": {"r²SCAN": 0.11}, "least": {"r²SCAN": -0.29}, "most": {"r²SCAN": 0.27}}, "the change from the perfect film in the mean initial-state shift of the O within 4 Å of the defect at charge −1, in eV": {"values": 32, "how_many_of_those_are_of_a_form_that": {"is of a sort that usually isn't the lowest at this charge": 32, "leaves a lasting rearrangement of the film": 10}, "mean": {"r²SCAN": -0.11}, "standard_deviation": {"r²SCAN": 0.11}, "least": {"r²SCAN": -0.3}, "most": {"r²SCAN": 0.16}}, "the change from the perfect film in the number of the cell's O other than a hydroxyl's with an initial-state shift of over +0.8 eV at charge +1": {"values": 32, "how_many_of_those_are_of_a_form_that": {"lies over another that a wider search found at its site": 3, "leaves a lasting rearrangement of the film": 9}, "mean": {"r²SCAN": 0.44}, "standard_deviation": {"r²SCAN": 1.11}, "least": {"r²SCAN": -2.0}, "most": {"r²SCAN": 3.0}}, "the change from the perfect film in the number of the cell's O other than a hydroxyl's with an initial-state shift of over +0.8 eV at charge −1 (with two electrons trapped on metals)": {"values": 32, "how_many_of_those_are_of_a_form_that": {"leaves a lasting rearrangement of the film": 23, "is of a sort that in HSE06 is almost never as stable as charge +1, except in Ga-rich films with no In": 32, "is shallow in r²SCAN, and may ionise in a larger cell": 10, "relaxes to another structure in HSE06": 2, "lies over another that a wider search found at its site": 4}, "mean": {"r²SCAN": -0.22}, "standard_deviation": {"r²SCAN": 0.83}, "least": {"r²SCAN": -2.0}, "most": {"r²SCAN": 1.0}}, "the change from the perfect film in the number of the cell's O with an initial-state shift of over +0.8 eV at charge −1": {"values": 32, "how_many_of_those_are_of_a_form_that": {"is of a sort that usually isn't the lowest at this charge": 32, "leaves a lasting rearrangement of the film": 10}, "mean": {"r²SCAN": -0.28}, "standard_deviation": {"r²SCAN": 1.08}, "least": {"r²SCAN": -2.0}, "most": {"r²SCAN": 2.0}}}